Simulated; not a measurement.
{"formula": "KMnPuS3", "space_group": "Cmcm", "property": "relaxed structure and formation energy", "method": {"name": "r²SCAN+rVV10", "program": "dft", "known_error": "On compounds of Pa to Cm in our tests, with or without rVV10, it missed over 50 measured formation enthalpies by 0.07 to 0.08 eV per atom and 147 volumes by 2.2% on average."}, "notes": ["A learned potential took the relaxation's first steps, and DFT finished it. No distortion of lower symmetry was looked for, except any that an order of spins or orbitals brings, so the crystal may be unstable against one.", "The values with spin–orbit coupling rest on a further run, with no atom moved and the spins started along c. All the others leave it out. With Pa to Cm we haven't tested the coupling's effect on the formation energy against measurement, and it can differ much between functionals and between programs.", "The hull is built from a list of measured and predicted phases of these elements, in the same method. Most of those were relaxed by a learned potential and then loosely by DFT, which in a few left the potential's cell as it was.", "In our tests the cohesive energies of 22 transition metals missed by 0.4 eV per atom on average, and a compound carries its elements' errors in proportion.", "In our tests the cohesive energies of Th to Cm missed by up to 1 eV per atom.", "The density takes Pu's mass number as 244.", "A label such as S1 counts that element's sites, in the structure's order.", "Our list of phases has no other structure of this formula, so none was compared.", "A partly filled 5f shell has several states in r²SCAN, and a calculation can end in one that is up to 0.1 eV per atom above the lowest, with another gap and another ranking of the magnetic orders.", "The moments on plutonium are the spins alone, without the orbital moment, which opposes the spin and is usually as large or larger. The real moments on plutonium, and their order, may be quite different, or they may vanish. With five 5f electrons plutonium's real moment is about 1 μB at most, and with six it is zero, so a larger spin here doesn't mean a larger real moment.", "Plutonium has no stable isotope, so this crystal is radioactive.", "With spin–orbit coupling a gap in r²SCAN+rVV10 is usually too narrow, so it needn't be nearer the real one than the gap without.", "r²SCAN+rVV10 can choose the wrong magnetic order, or give one to a crystal that really has none."], "structure": {"cell": {"a": 4.095, "b": 13.695, "c": 10.856}, "sites": [["K", "4c", 0, 0.2564, 0.25], ["Mn", "4c", 0, 0.5349, 0.25], ["Pu", "4a", 0, 0, 0], ["S", "4c", 0, 0.9388, 0.25], ["S", "8f", 0, 0.3727, 0.5685]], "relaxed_in": "r²SCAN+rVV10", "before_relaxation": {"source": "a calculated one from the Alexandria database", "space_group": "Cmcm", "cell": {"a": 4.053, "b": 14.185, "c": 10.64}, "sites": [["K", "4c", 0, 0.2573, 0.25], ["Mn", "4c", 0, 0.5336, 0.25], ["Pu", "4a", 0, 0, 0], ["S", "4c", 0, 0.9397, 0.25], ["S", "8f", 0, 0.378, 0.5637]]}}, "values": {"formation_energy_eV_per_atom": -1.653, "energy_above_hull_meV_per_atom": 33, "cohesive_energy_eV_per_atom": 4.54, "band_gap_eV": 0.74, "gap_is_direct": false, "least_direct_gap_eV": 0.82, "density_g_per_cm3": 4.74, "volume_Å3_per_atom": 25.37, "magnetic_order": "antiferromagnetic", "kind_of_order_is_decided_in_this_method": true, "net_moment_μB_per_formula_unit": 0.0, "formation_energy_with_spin_orbit_eV_per_atom": -1.64, "band_gap_with_spin_orbit_eV": 0.61, "dimensions_of_bonding": 3, "is_polar": false, "nearest_neighbours_Å": {"Mn–S": 2.34, "Pu–S": 2.79, "K–S": 3.23}, "neighbours": {"K": "8 S (2 at 3.23, 4 at 3.35 and 2 at 3.81 Å) and 3 Mn (2 at 3.66 and 1 at 3.81 Å) [1 more S at 4.35 Å]", "Mn": "4 S (2 at 2.34 and 2 at 2.43 Å) [MnS₄ tetrahedron, angles 107 to 115°]", "Pu": "6 S (4 at 2.79 and 2 at 2.84 Å) [PuS₆ octahedron, angles 86 to 94°]", "S1": "2 Mn at 2.43 Å (115° apart), 2 Pu at 2.84 Å and 2 K at 3.23 Å", "S2": "1 Mn at 2.34 Å, 2 Pu at 2.79 Å and 3 K (2 at 3.35 and 1 at 3.81 Å)"}, "shortest_distances_of_other_pairs_Å": {"Mn–Pu": 3.43}, "lowest_mixture_of_other_formulas": [{"formula": "K2Mn3S4", "space_group": "P2/c", "share_of_atoms": 0.5, "formation_energy_eV_per_atom": -1.298, "structure_is_from": "the Materials Project"}, {"formula": "Pu2S3", "space_group": "Pnma", "share_of_atoms": 0.278, "formation_energy_eV_per_atom": -2.157, "structure_is_by_analogy": true}, {"formula": "KPuS2", "space_group": "R-3m", "share_of_atoms": 0.222, "formation_energy_eV_per_atom": -1.972, "structure_is_by_analogy": true}], "energy_above_that_mixture_meV_per_atom": 33}, "notes_on_the_results": {"notes": ["Through its 4 S, Mn shares edges with 4 Pu, and corners with 2 Mn (Mn–S–Mn 115°). Through its 6 S, Pu shares edges with 4 Mn and 2 Pu, and corners with 2 Pu (Pu–S–Pu 146°). That count leaves out K.", "The formation energy is relative to bcc K, antiferromagnetic δ-Mn (lower in r²SCAN+rVV10 than its usual form), distorted δ-Pu (not its usual form, antiferromagnetic in r²SCAN+rVV10, unlike the real metal) and orthorhombic S₈.", "Its gap is called direct or indirect in the zone of the magnetic cell, which is twice as large as the crystal's primitive cell and folds its bands. r²SCAN puts the filled 5f levels of plutonium too high and the empty ones too low, so the real gap may be much wider than r²SCAN's."]}, "run_times": {"relaxation_and_ground_state": ["The learned potential PET-OMat, first guess at the structure, which DFT may not use (12 atoms): 9 s on 4 vCPUs (Intel Xeon).", "r²SCAN+rVV10 single point, 5 runs (12 atoms, 48 k-points, spin-polarised): from 64 s to 2.0 min (both of those: light settings) on 4 vCPUs (Intel Xeon), summing to 7.3 min.", "r²SCAN+rVV10 single point, 14 runs (spin-polarised): from 12 s (12 atoms, 48 k-points, light settings) to 3.7 min (24 atoms, 72 k-points) on 16 vCPUs, summing to 13 min.", "r²SCAN+rVV10 relaxation, 4 runs (spin-polarised): from 65 s (12 atoms, 80 k-points, 6 steps) to 8.2 min (24 atoms, 32 k-points, 6 steps) on 16 vCPUs, summing to 18 min.", "r²SCAN+rVV10 single point with band energies, 3 runs (24 atoms, spin-polarised): from 77 s (20 k-points, bands at 15 k-points) to 5.5 min (72 k-points, bands at 88 k-points) on 16 vCPUs (Intel Xeon), summing to 9.7 min.", "r²SCAN+rVV10+SOC single point with band energies, 2 runs (24 atoms, 20 k-points): 14 min (bands at 15 k-points) and 58 min (with a search for the band edges over many further k-points) on 16 vCPUs (Intel Xeon).", "Together these used 30 vCPU-hours."]}}